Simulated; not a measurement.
{"formula": "CsGdNb6Cl18", "space_group": "R3", "property": "relaxed structure and formation energy", "method": {"name": "r²SCAN+rVV10", "program": "dft"}, "notes": ["A learned potential took the relaxation's first steps, and DFT finished it. No distortion of lower symmetry was looked for, except any that an order of spins or orbitals brings, so the crystal may be unstable against one.", "The hull is built from a list of measured and predicted phases of these elements, in the same method. Most of those were relaxed by a learned potential and then loosely by DFT, which in a few left the potential's cell as it was.", "In our tests the cohesive energies of 22 transition metals missed by 0.4 eV per atom on average, and a compound carries its elements' errors in proportion.", "A label such as Nb1 counts that element's sites, in the structure's order.", "The formation energy is relative to bcc Cs, ferromagnetic hcp Gd, bcc Nb and Cl₂ molecules.", "Our list of phases has no other structure of this formula, so none was compared.", "The gap of a halide in r²SCAN+rVV10 is typically 25 to 35% too narrow, by our tests.", "r²SCAN+rVV10 can choose the wrong magnetic order, or give one to a crystal that really has none."], "caution": "Some of these results are doubtful; see the notes after them.", "values": {"formation_energy_eV_per_atom": -1.863, "energy_above_hull_meV_per_atom": 0, "cohesive_energy_eV_per_atom": 4.53, "band_gap_eV": 1.19, "gap_is_direct": false, "least_direct_gap_eV": 1.21, "density_g_per_cm3": 3.82, "volume_Å3_per_atom": 24.85, "magnetic_order": "ferromagnetic", "kind_of_order_is_decided_in_this_method": false, "net_moment_μB_per_formula_unit": 7.0, "dimensions_of_bonding": 3, "is_polar": true, "nearest_neighbours_Å": {"Nb–Cl": 2.45, "Gd–Cl": 2.66, "Cs–Cl": 3.52}, "neighbours": {"Cs": "12 Cl at 3.52 to 3.59 Å [CsCl₁₂ anticuboctahedron]", "Gd": "6 Cl (3 at 2.66 and 3 at 2.70 Å) [GdCl₆ octahedron]", "Nb1 and Nb2": "5 Cl at 2.45 to 2.67 Å and 4 Nb at 2.90 to 2.91 Å", "Cl1": "1 Nb at 2.65 Å and 1 Gd at 2.66 Å", "Cl2": "2 Nb at 2.45 Å (72° apart)", "Cl3, Cl5 and Cl6": "2 Nb at 2.46 to 2.47 Å (72° apart) and 1 Cs at 3.55 to 3.59 Å", "Cl4": "1 Nb at 2.67 Å, 1 Gd at 2.70 Å and 1 Cs at 3.52 Å"}, "lowest_mixture_of_other_formulas": [{"formula": "Nb3Cl7", "space_group": "Cmce", "share_of_atoms": 0.494, "formation_energy_eV_per_atom": -1.604, "structure_is_from": "the Materials Project"}, {"formula": "CsNb4Cl11", "space_group": "Pmma", "share_of_atoms": 0.308, "formation_energy_eV_per_atom": -1.75, "structure_is_from": "the Materials Project"}, {"formula": "CsGd2Cl7", "space_group": "Pnma", "share_of_atoms": 0.192, "formation_energy_eV_per_atom": -2.668, "structure_is_from": "the Materials Project"}, {"formula": "Nb", "share_of_atoms": 0.005}], "energy_above_that_mixture_meV_per_atom": -18}, "structure": {"cell": {"a": 9.343, "c": 25.647}, "sites": [["Cs", "3a", 0, 0, -0.003], ["Gd", "3a", 0, 0, 0.2725], ["Nb", "9b", 0.04, 0.1964, 0.8206], ["Nb", "9b", 0.1784, 0.7085, 0.3949], ["Cl", "9b", 0.0277, 0.2478, 0.2142], ["Cl", "9b", 0.0544, 0.2504, 0.4414], ["Cl", "9b", 0.0481, 0.2303, 0.6644], ["Cl", "9b", 0.1163, 0.6948, 0.0015], ["Cl", "9b", 0.1358, 0.7196, 0.7745], ["Cl", "9b", 0.1461, 0.7149, 0.5498]], "relaxed_in": "r²SCAN+rVV10", "before_relaxation": {"source": "a guess, made by putting other elements into another crystal's structure, and relaxing or resizing it with learned potentials", "space_group": "R3", "cell": {"a": 9.589, "c": 25.998}, "sites": [["Cs", "3a", 0, 0, 0], ["Gd", "3a", 0, 0, 0.2738], ["Nb", "9b", 0.0473, 0.1946, 0.8199], ["Nb", "9b", 0.1866, 0.7148, 0.3949], ["Cl", "9b", 0.0068, 0.2302, 0.2144], ["Cl", "9b", 0.0472, 0.2633, 0.4406], ["Cl", "9b", 0.0547, 0.2287, 0.6651], ["Cl", "9b", 0.1117, 0.6805, 0.0016], ["Cl", "9b", 0.1159, 0.7122, 0.7746], ["Cl", "9b", 0.1579, 0.724, 0.5486]]}}, "notes_on_the_results": {"notes": ["Through its 6 Cl, Gd shares corners with 6 Nb. Through its 5 Cl, each Nb shares corners with 1 Gd and 4 Nb (Nb–Cl–Nb 72°). That count leaves out Cs.", "The magnetic order is undecided, since the lowest states are too close to rank with confidence. The spins lie 9.3 Å or more apart and hardly couple, so they would be paramagnetic at all but the lowest temperatures.", "The band gap runs from the top of the valence bands at the zone-boundary point k = (0, 0, 1.5) in the minority spin to the bottom of the conduction bands at a point near k = (0.29, −0.1, 0.67) in the other. At their nearest, the two edges' k-points lie 0.28 Å⁻¹ apart. The least direct gap within one spin lies at the zone-boundary point k = (0, 0, 1.5). Here k is in the reciprocal axes of the conventional cell."], "on_the_method": {"known_error": "On compounds with a large volume per atom in our tests, it missed measured formation enthalpies by 0.06 eV per atom and volumes by 1.7% on average. Its competing phases and elements may have used any of our builds. Put on one zero, their energies agreed within 0.13 meV per atom in nine of ten, but about one magnetic run in fifty ended in another state."}}, "run_times": {"relaxation_and_ground_state": ["The learned potential PET-OMat, first guess at the structure, which DFT may not use (26 atoms): 8 s on 4 vCPUs (AMD EPYC).", "r²SCAN+rVV10 single point, 8 runs (spin-polarised): from 12 s (26 atoms, 32 k-points, light settings) to 2.5 min (52 atoms, 32 k-points) on 16 vCPUs (Intel Xeon), summing to 5.7 min.", "r²SCAN+rVV10 relaxation (26 atoms, 16 k-points, spin-polarised, 6 steps): 32 s on 16 vCPUs (Intel Xeon).", "r²SCAN+rVV10 single point with band energies, 2 runs (26 atoms, 4×4×4 k-mesh, spin-polarised): 27 s (bands at 22 k-points) and 82 s (bands at 40 k-points) on 16 vCPUs.", "Together these used 2.1 vCPU-hours."]}}